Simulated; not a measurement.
{"title": "On bare amorphous HfO₂, Hacac hands one acac to one Hf atom, while the rest of it bonds to an O atom", "sort": "barrier of a ligand's transfer to an oxide", "process": "A model of a step in thermal atomic layer etching. Materials and reagents are varied systematically, so this pair needn't be a known or workable etch.", "equation": "O* + Hacac → O–H* + acac*", "notation": "A star marks what is bound to the surface. Each gas is the one written molecule, though some would condense or form dimers, as those of Al and Ga do strongly. acac is acetylacetonate.", "surface": "bare amorphous HfO₂. The reacting atom is one of the top Hf atoms, chosen for its low coordination. It starts with 5 O as neighbours. Only paths that hand the ligand to that atom were searched.", "series": [{"series": "On oxides, Hacac hands one acac to a metal atom, while the rest of it bonds to an O atom", "what_changes": "the surface", "here": "bare amorphous HfO₂"}, {"series": "On bare amorphous HfO₂, HL hands one L to one Hf atom, while the rest of it bonds to an O atom", "what_changes": "the ligand L", "here": "acac"}], "method": {"slab": "The slab was cut from a glass that the learned potential PET-MAD-S 1.6 quenched from the melt, and that r²SCAN+rVV10 relaxed to zero stress. Its lower part is held, and carries three split water molecules. That potential placed the water, and annealed the slab, and r²SCAN+rVV10 then chose among several forms. For this record DFT relaxed all but the 49 held atoms of the slab's 93 (Hf₂₈H₆O₅₉), in a periodic cell of 11.05 by 10.82 Å at 92° (1.19 nm²) that is 30 Å high.", "dft": "Plane-wave PAW DFT, with a cutoff of 540 eV (around which the plane waves fade out), the Γ point alone, Gaussian smearing of 0.02 eV and a dipole correction. Each gas is one molecule in a box, at the same cutoff. Structures were converged on r²SCAN+rVV10's own forces, to 0.03 eV/Å unless a doubt says otherwise, by our optimiser, in which a learned potential only chooses the next point. Each energy is then a single point with a search for lower electronic states, magnetic ones included. The values in HSE06-D3(BJ), rev-vdW-DF2, RPBE and ωB97M-V are such single points on r²SCAN+rVV10's structures, and not those methods' own minima or saddles. RPBE has no dispersion term, so can put a state that dispersion binds, as it does a large adsorbed molecule, far too high.", "search": "Paths were searched with the potential PET-MAD (PET-MAD-S 1.6, learned from r²SCAN without spin), with D3(BJ) added. From 16 choices of reacting atoms it relaxed 224 poses with the bonds half made, tried to climb from 32 of them to saddles, and drove the bonds from 20 other starts, and found 25 paths, repeats included. The choices were of these sorts: H goes to a bridging O of the same Hf atom; H goes to a bridging O that isn't bonded to that Hf atom. One of the lowest paths was then tried in DFT. A lower path, or another reaction altogether, may exist. Any barrier between the gas and the path's start wasn't searched for in DFT."}, "known_errors": ["This sort of step hasn't been checked against measurements on surfaces.", "A search with twice the effort and another seed led DFT to a highest saddle or a product over 0.1 eV lower in 8 of 28 repeated cases (by up to 1.19 eV), and to another sort of outcome in 3. On bare oxides alone, it found a lower one in 4 of 7. A finer k-mesh changed 14 cases' energies by 0.003 eV on average (0.4% of their mean size), and by at most 0.01.", "Molecules and crystals passed our check of the changes between like cases, against measured or tabulated enthalpies, which include the vibrations that these energies lack. r²SCAN+rVV10's mean errors, with their shares of the enthalpies' mean size, were 0.17 eV (5%) for 19 sublimations of halides, 0.10 eV (9%) for 13 gaseous dimers and adducts, 0.31 eV (33%) for 9 gas reactions that each exchange two to four F for Cl (half of it from InF₃ alone) and 0.33 eV (35%) for 4 reactions that form gaseous acetylacetonates. In the first two groups its values mostly lie above the enthalpies. On r²SCAN+rVV10's structures the four shares were 4, 8, 50 and 52% in HSE06-D3(BJ); 11, 10, 39 and 46% in rev-vdW-DF2; 43, 42, 41 and 53% in RPBE; 4, 5, 35 and 24% in ωB97M-V.", "Energies are electronic ones, extrapolated to no smearing, with no zero-point, thermal or entropy terms and no spin–orbit coupling. They hold for this slab and coverage, and the slab's size wasn't varied for this case."], "doubts": ["This is one patch of 1.2 nm² of one glass, whose sites differ from each other and from other patches'.", "Some of these results are doubtful; see the notes after them."], "reacting_bonds": {"site_and_mechanism": "H goes to a bridging O that isn't bonded to that Hf atom", "bonds_to_form": ["O101–Hf84", "H94–O82"], "bonds_to_break": ["H94–O101"]}, "outcome": "No barrier was found along this path. DFT followed it downhill to the reacted state. It starts 0.07 eV above the reactants apart, with the gas's nearest atom 2.5 Å from one of the surface's. The gas can also stay whole, as the adsorbed complex, and the barrier from that is unknown.", "values": [{"quantity": "barrier from the path's start to its end", "definition": "No saddle was found, in r²SCAN+rVV10. The other methods didn't test that.", "eV": {"r²SCAN+rVV10": 0.0}}, {"quantity": "adsorption energy", "definition": "The energy of the adsorbed complex less that of the reactants apart. It's negative where the gas binds, before it reacts. Only places near the reacting sites were searched.", "eV": {"r²SCAN+rVV10": -1.93, "HSE06-D3(BJ)": -1.93, "rev-vdW-DF2": -1.64, "RPBE": -0.49, "ωB97M-V": -2.01}, "agreement": "The slab's 4 methods with dispersion agree on the sign, and span 0.37 eV, or 19% of r²SCAN+rVV10's value. RPBE, without dispersion, has the same sign as r²SCAN+rVV10."}, {"quantity": "reaction energy", "definition": "The energy of the path's end less that of the reactants apart. It's negative where the step releases energy. The product is the minimum in which this path ends, and may not be the lowest.", "eV": {"r²SCAN+rVV10": -3.16, "HSE06-D3(BJ)": -3.19, "rev-vdW-DF2": -2.72, "RPBE": -1.42, "ωB97M-V": -3.31}, "agreement": "The slab's 4 methods with dispersion agree on the sign, and span 0.59 eV, or 19% of r²SCAN+rVV10's value. RPBE, without dispersion, has the same sign as r²SCAN+rVV10."}, {"quantity": "reaction energy once the surface has settled", "definition": "The same equation's energy, with the surface after in the lowest form that a separate search found for the ligand on that atom. It was relaxed by DFT, at a cutoff of 570 eV throughout, and no path to it was calculated. This record's doubts don't cover that form. The surface's own O may have changed sites or bonds in it.", "eV": {"r²SCAN+rVV10": -3.21, "rev-vdW-DF2": -2.75, "RPBE": -1.45, "HSE06-D3(BJ)": -3.22, "ωB97M-V": -3.36}, "agreement": "The slab's 4 methods with dispersion agree on the sign, and span 0.61 eV, or 19% of r²SCAN+rVV10's value. RPBE, without dispersion, has the same sign as r²SCAN+rVV10."}], "states": {"about": "All of these are r²SCAN+rVV10's, unless a key names another method. An atom's number is its place in the cell, and a bonded neighbour is any atom within about 1.3 times the sum of the covalent radii, which at a saddle can be a mere contact. Energies count from the surface before the step, with any arriving gas far away. Stiff vibrations are the harmonic ones above 1300 cm⁻¹, of the atoms around the reacting bonds alone. A slab's gap and edges are those of the whole thin slab at its k-points, surface states and underside included, so they aren't the material's own. Where a molecule has no bound empty level, its LUMO is a state of its box. The dipole is the whole cell's, and is positive where its positive end is on top.", "in_order": [{"state": "the surface before the step", "is": "a minimum", "bonded_neighbours_Å": {"O82": "Hf64 1.97, Hf74 2.01", "Hf84": "O68 2.01, O83 2.01, O54 2.02, O81 2.06, O78 2.22"}, "bader_charges_e": {"O82": -1.26, "Hf84": 2.67}, "gap_eV": {"r²SCAN+rVV10": 4.29, "HSE06-D3(BJ)": 5.35}, "band_edges_from_the_vacuum_eV": {"r²SCAN+rVV10": {"highest_filled": -7.09, "lowest_empty": -2.8}, "HSE06-D3(BJ)": {"highest_filled": -7.79, "lowest_empty": -2.43}}, "dipole_e_Å": -0.37}, {"state": "the arriving gas", "is": "a molecule of C₅H₈O₂", "lengths_Å": {"H94–O101": 1.03}, "stiff_vibrations_per_cm": [1368, 1594, 2594], "bonded_neighbours_Å": {"H94": "O101 1.03", "O101": "H94 1.03, C99 1.31"}, "bader_charges_e": {"H94": 0.64, "O101": -1.2}, "homo_lumo_gap_eV": {"r²SCAN+rVV10": 4.08, "HSE06-D3(BJ)": 4.96}}, {"state": "the adsorbed complex", "is": "a minimum off the path, the lowest that was found with the gas whole, which may lie at another site", "energy_eV": -1.93, "lengths_Å": {"H94–O101": 0.99, "O95–Hf84": 2.13, "C96–Hf84": 3.22}, "stiff_vibrations_per_cm": [1392, 1436, 3337], "bonded_neighbours_Å": {"Hf84": "O68 2.01, O81 2.08, O83 2.09, O54 2.11, O95 2.13, O78 2.24", "H94": "O101 0.99", "O95": "C96 1.28, Hf84 2.13", "C96": "O95 1.28, C98 1.41, C97 1.48", "O101": "H94 0.99, C99 1.31"}, "bader_charges_e": {"Hf84": 2.72, "H94": 0.65, "O95": -1.27, "C96": 0.81, "O101": -1.19, "sum over the atoms from the gas": 0.07}, "gap_eV": {"r²SCAN+rVV10": 3.05, "HSE06-D3(BJ)": 4.09}, "dipole_e_Å": 0.45, "other_bonds_since_the_reactants": "Hf84–O95 formed"}, {"state": "the path's start", "is": "no minimum, but the point from which DFT's free relaxation began, as the potential's search placed it", "energy_eV": 0.07, "lengths_Å": {"O101–Hf84": 3.86, "H94–O82": 2.46, "H94–O101": 0.97}}, {"state": "the path's end", "is": "a minimum", "energy_eV": -3.16, "lengths_Å": {"O101–Hf84": 2.13, "H94–O82": 0.96, "H94–O101": 3.34}, "stiff_vibrations_per_cm": [1484, 3838], "bonded_neighbours_Å": {"O82": "H94 0.96, Hf74 2.17, Hf64 2.21", "Hf84": "O81 2.07, O95 2.11, O68 2.12, O101 2.13, O83 2.19, O78 2.26, O54 2.27", "H94": "O82 0.96", "O101": "C99 1.27, Hf84 2.13"}, "bader_charges_e": {"O82": -1.3, "Hf84": 2.76, "H94": 0.59, "O101": -1.25, "sum over the atoms from the gas": -0.09}, "gap_eV": {"r²SCAN+rVV10": 3.76, "HSE06-D3(BJ)": 4.61}, "dipole_e_Å": 0.31, "other_bonds_since_the_reactants": "Hf84–O95 formed"}]}, "structures": {"about": "Positions in Å of the reacting groups and the atoms that hold them, with the vacuum along +z. The minima and saddles are r²SCAN+rVV10's. The slab is periodic in its plane, so two bonded atoms may be printed a cell apart.", "the path's start": "O54 0.50 6.81 13.92; Hf64 2.32 10.15 14.93; O68 3.04 8.13 14.27; Hf74 4.61 11.88 16.33; O78 0.86 4.96 15.82; O81 3.36 5.32 15.56; O82 3.12 10.57 16.71; O83 1.00 8.49 15.93; Hf84 1.96 6.81 15.34; H94 2.69 9.07 18.62; O95 1.23 5.78 19.62; C96 2.29 5.55 20.20; C97 2.46 4.30 21.03; C98 3.45 6.43 20.15; C99 3.53 7.65 19.57; C100 4.75 8.50 19.62; O101 2.48 8.18 18.92; H102 2.83 4.54 22.03; H103 3.20 3.64 20.57; H104 1.51 3.77 21.10; H105 4.35 6.09 20.66; H106 5.06 8.78 18.61; H107 5.57 7.99 20.11; H108 4.54 9.43 20.16", "the path's end": "O54 0.48 6.85 14.00; Hf64 2.29 10.06 14.75; O68 2.99 8.12 14.23; Hf74 4.70 12.08 16.17; O78 0.93 4.87 15.81; O81 3.38 5.22 15.31; O82 3.12 10.70 16.70; O83 1.03 8.72 15.85; Hf84 2.07 6.81 15.62; H94 2.55 10.62 17.47; O95 1.31 6.71 17.58; C96 1.58 7.32 18.67; C97 0.50 7.29 19.71; C98 2.80 7.95 18.92; C99 3.84 7.95 17.98; C100 5.21 8.39 18.36; O101 3.69 7.55 16.78; H102 0.82 7.73 20.65; H103 0.17 6.27 19.86; H104 -0.36 7.85 19.32; H105 2.99 8.35 19.90; H106 5.56 9.16 17.67; H107 5.88 7.53 18.25; H108 5.26 8.76 19.38"}, "notes_on_the_results": {"doubts": ["At the path's start the molecule's own hydrogen bond is already open. The barrier to that opening wasn't calculated, so this doesn't show that the gas reacts with none."]}, "run_times": ["search for a molecule's low forms with the learned potential OrbMol-v2 (15 atoms): 105 s on 8 vCPUs (AMD EPYC).", "search for the step's paths with the learned potential PET-MAD and D3(BJ) (108 atoms): 3,824 s on 16 vCPUs (AMD EPYC).", "r²SCAN+rVV10 relaxation, with the learned potential PET-MAD choosing the steps, 8 runs (93 to 108 atoms): 36 to 186 s each on 16 vCPUs (AMD EPYC).", "r²SCAN+rVV10 single point, with a search for lower electronic states, 10 runs (93 to 108 atoms): 109 to 224 s each on 16 vCPUs (AMD EPYC).", "r²SCAN+rVV10 relaxation of a molecule in the DFT code, with the learned potential PET-MAD choosing the steps (15 atoms): 26 s on 8 vCPUs (AMD EPYC).", "r²SCAN+rVV10 single point of a molecule in the DFT code, with a search for lower electronic states, 2 runs (15 atoms): 35 to 48 s each on 8 vCPUs (AMD EPYC).", "r²SCAN+rVV10 search for saddles and their ends in the DFT code, with the learned potential PET-MAD choosing the steps (108 atoms): 356 s on 16 vCPUs (AMD EPYC).", "rev-vdW-DF2 single point of a molecule in the DFT code, with a search for lower electronic states, 2 runs (15 atoms): 24 to 30 s each on 8 vCPUs (AMD EPYC).", "RPBE single point of a molecule in the DFT code, with a search for lower electronic states, 2 runs (15 atoms): 13 to 18 s each on 8 vCPUs (AMD EPYC).", "HSE06-D3(BJ) single point of a molecule in the DFT code, with a search for lower electronic states (15 atoms): 35 s on 8 vCPUs (AMD EPYC).", "ωB97M-V single point of a molecule in the DFT code, with a search for lower electronic states (15 atoms): 82 s on 8 vCPUs (AMD EPYC).", "rev-vdW-DF2 single point, with a search for lower electronic states, 3 runs (93 to 108 atoms): 45 to 74 s each on 16 vCPUs (AMD EPYC).", "RPBE single point, with a search for lower electronic states, 3 runs (93 to 108 atoms): 38 to 53 s each on 16 vCPUs (AMD EPYC).", "HSE06-D3(BJ) single point, with a search for lower electronic states (93 atoms): 21 s on one H100.", "ωB97M-V single point, with a search for lower electronic states, 2 runs (93 to 108 atoms): 51 to 56 s each on one H100.", "rev-vdW-DF2 single points on 2 structures in the DFT code, with a search for lower electronic states (108 atoms): 150 s on 16 vCPUs (AMD EPYC).", "RPBE single points on 2 structures in the DFT code, with a search for lower electronic states (108 atoms): 130 s on 16 vCPUs (AMD EPYC).", "HSE06-D3(BJ) single points on 2 structures in the DFT code, with a search for lower electronic states (108 atoms): 51 s on one H100.", "ωB97M-V single points on 2 structures in the DFT code, with a search for lower electronic states (108 atoms): 98 s on one H200.", "r²SCAN+rVV10 force constants by finite differences in the DFT code, 3 runs (93 to 108 atoms): 635 to 996 s each on 16 vCPUs (AMD EPYC).", "r²SCAN+rVV10 force constants by finite differences in the DFT code (15 atoms): 110 s on 8 vCPUs (AMD EPYC).", "search for low forms with the learned potential PET-MAD and D3(BJ), 4 runs (96 to 108 atoms): 1,738 to 2,325 s each on 16 vCPUs (AMD EPYC, Intel Xeon).", "search for low forms with the learned potential PET-MAD and D3(BJ) (93 atoms): 1,671 s on 32 vCPUs (AMD EPYC).", "HSE06-D3(BJ) single point, with a search for lower electronic states, 2 runs (93 to 108 atoms): 17 to 21 s each on one H200.", "ωB97M-V single point, with a search for lower electronic states (93 atoms): 49 s on one H200.", "r²SCAN+rVV10 relaxation of a molecule in the DFT code, with the learned potential OrbMol-v2 choosing the steps (15 atoms): 28 s on 16 vCPUs (AMD EPYC).", "HSE06-D3(BJ) single point of a molecule in the DFT code, with a search for lower electronic states (15 atoms): 13 s on one H200.", "ωB97M-V single point of a molecule in the DFT code, with a search for lower electronic states (15 atoms): 21 s on one H200."]}